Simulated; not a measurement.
{"formula": "Zr3Cu", "space_group": "Imm2", "property": "electric field gradients and quadrupole couplings", "method": {"name": "r²SCAN", "program": "dft", "known_error": "In our tests on 74 crystals, 83 quadrupole couplings of various elements lay typically 10% from the measured ones, and within 25% four times in five, though small ones can be far off."}, "notes": ["The gradients are for atoms at rest. Vzz is the tensor's principal value of largest size. A coupling is the size of eQVzz/h, for the isotope's tabulated quadrupole moment Q (Stone, IAEA, INDC(NDS)-0833, 2021). A site's number counts its element's sites in the structure's order."], "caution": "Some of these results are doubtful; see the notes after them.", "values": {"sites": {"Zr1": {"Vzz_1e21_V_per_m2": -3.47, "asymmetry": 0.18, "isotope": "91Zr", "quadrupole_coupling_size_MHz": 14.8, "highest_NQR_line_MHz": 4.4}, "Zr2": {"Vzz_1e21_V_per_m2": 4.37, "asymmetry": 0.4, "isotope": "91Zr", "quadrupole_coupling_size_MHz": 18.6, "highest_NQR_line_MHz": 5.42}, "Cu": {"Vzz_1e21_V_per_m2": 1.78, "asymmetry": 0.62, "Vzz_axis": "along a", "isotope": "63Cu", "quadrupole_coupling_size_MHz": 9.45, "highest_NQR_line_MHz": 5.02}}}, "structure": {"cell": {"a": 3.2, "b": 9.741, "c": 5.216}, "sites": [["Zr", "2a", 0, 0, 0], ["Zr", "4d", 0, 0.2147, 0.4242], ["Cu", "2b", 0, 0.5, 0.0728]], "relaxed_in": "r²SCAN", "starting_structure": "a calculated one from the Alexandria database"}, "ground_state": {"method": "r²SCAN", "program": "dft", "energy_above_hull_meV_per_atom": 63, "magnetic_order": "none"}, "notes_on_the_results": {"notes": ["By Löwdin's projections, Cu's d orbitals hold 9.63 electrons, and dxy + dx²−y² − (dxz + dyz)/2 − dz² is −0.02, with z along the axis of Vzz. These counts move charge from anions to cations, so they compare only between sites with like neighbours, and to about 0.03 electron. A positive imbalance makes Vzz more positive, but uneven p orbitals, which aren't counted, often outweigh it.", "At Zr1 and Zr2, a coarser mesh of k-points may change the gradient by up to a quarter, or by 0.04 × 10²¹ V/m² where it is small.", "The remaining notes are on the crystal's structure and ground state.", "Another structure of this formula, one from Alexandria in space group P4/mmm, lies 38 meV per atom below the crystal."]}, "run_times": {"this_property": ["r²SCAN single point with electric field gradients, 2 runs (4 atoms): 18 s (5,184 k-points) and 59 s (12,960 k-points) on 16 vCPUs (Intel Xeon).", "r²SCAN single point (4 atoms, 3,000 k-points): 77 s on 4 vCPUs (Intel Xeon).", "Together these used 26 vCPU-minutes."]}}